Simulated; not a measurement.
{"formula": "ScInO3", "space_group": "R-3", "property": "point defect", "of": {"defect": "Ho on In's site"}, "method": {"name": "HSE06 supercell at one k-point, with the atoms held where r²SCAN left them after a search in PBEsol, and corrected for its size, with the 4f electrons of Ho held in the core, as many as Ho³⁺ has", "program": "VASP 6.6.1, with our DFT code for the band gap and the permittivities, and pydefect 0.10.1 for the correction", "known_error": "This sort of defect wasn't checked systematically, but donors' levels deeper than 0.1 eV were 0.3 eV from measured ones on average, and anion vacancies' 0.5 eV; any level at which the 4f shell of Ho gains or loses an electron is missing, and so is any charge that needs one."}, "notes": ["Charges from +2 to −2 were calculated, in a supercell of 60 atoms whose images lie 9.6 Å apart. There, at one mean-value k-point, away from Γ, VASP relaxed 17 defect structures with PBEsol, and then, with r²SCAN, the best at each charge that the defect held. A relaxation stops, often at its first step in the second functional, once it is predicted to gain under 4 meV more in the first or 8 meV in the second, and that gain is counted. One that runs out of steps may have up to 50 meV left. The size correction (after Kumagai and Oba) uses a static permittivity of 14.4 to 16.0 by axis.", "An electron that might trap itself beside it wasn't sought.", "The remaining notes are on the crystal's structure and ground state.", "The gap in r²SCAN is typically 20 to 30% too narrow, by our tests."], "caution": "Some of these results are doubtful; see the notes after them.", "values": {"stable_charges": null, "transition_levels": null}, "structure": {"cell": {"a": 5.418, "c": 14.408}, "sites": [["Sc", "6c", 0, 0, 0.1455], ["In", "6c", 0, 0, 0.3579], ["O", "18f", 0.0082, 0.3029, 0.7519]], "relaxed_in": "r²SCAN", "starting_structure": "a calculated one from the Open Quantum Materials Database"}, "ground_state": {"method": "r²SCAN", "program": "our DFT code", "energy_above_hull_meV_per_atom": 37, "magnetic_order": "none"}, "notes_on_the_results": {"notes": ["VASP then ran HSE06 on two of the defect's structures and on the perfect cell, with the atoms held. Those are the states that were stable in r²SCAN or might become so, and the hybrid hasn't tested any other charge. The valence-band top is the perfect cell's highest level, moved by r²SCAN's step from its k-point to the true top, and the gap of 4.9 eV is HSE06's by our DFT code.", "Its levels in HSE06 aren't settled, since the study in r²SCAN, with self-interaction taken out, traps a hole on it, and the hybrid binds it less than that study does, and by under 0.6 eV if at all, on a structure from that study.", "Counting from the valence-band top, the study from r²SCAN's energies, in the same gap, has (+1/0) at 0.44 eV. That study's energy at a charge of +1 isn't plain r²SCAN's, whose self-interaction tends to spread a carrier. The trapped hole's energy is taken from its orbital, as calculated in the same structure without that carrier. Not all of that study's levels are settled.", "These further numbers aren't settled. By HSE06's own states, at +1 and 0, (+1/0) lies 0.12 eV above the valence-band top."]}, "run_times": {"this_property": ["Our DFT code, r²SCAN single point (10 atoms, 98 k-points): 6 s on 4 vCPUs (Intel Xeon 6975P-C).", "Our DFT code, HSE06 single point with band energies (10 atoms, 50 k-points, bands at 2 k-points): 25 s on 16 vCPUs (AMD EPYC).", "Our DFT code, r²SCAN single point with band energies (10 atoms, 196 k-points, bands at 4 k-points): 4 s on 4 vCPUs (AMD EPYC 9R45).", "Our DFT code, r²SCAN DFPT Γ-point phonons, permittivity and Born charges with their ground state (10 atoms, 98 k-points, further k-points of its own for the field's response): 34 s on 4 vCPUs (Intel Xeon Platinum 8488C).", "pydefect, finite-size charge corrections, 20 runs: 2 to 4 s each on 4 vCPUs (AMD EPYC), summing to 48 s.", "Its runs, timed or not, include those on the perfect crystal, and the semilocal search for the defect's structures."]}}